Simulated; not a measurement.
{"material": "amorphous Ta₂O₅", "defect": "Eu in place of Ta", "method": "These results are calculated by density functional theory, in the hybrid HSE06 unless a key names another functional. The film is modelled by 6 periodic cells, with no surface, which were chosen from 8 for a low energy and a wide gap. First the learned potential PET-MAD-S 1.6 quenched them from the melt at about 70 K/ps, with springs to keep hot anions from pairing. r²SCAN then aged each by keeping whichever of over 100 local disturbances lowered it, and r²SCAN+rVV10 relaxed it to zero stress. Plain r²SCAN then relaxed its atoms once more. Each site is a random Ta atom of a cell. The film only relaxes about the defect, and isn't melted or annealed with it, so an impurity that was there during growth may be bonded otherwise. Our plane-wave PAW DFT code relaxed each charge at fixed volume and spin, first in r²SCAN (500 eV) from distorted starts and from the neighbouring charges' structures, and then in HSE06 (450 eV) from the best of those, at Γ. Spin–orbit coupling and zero-point motion are left out. Charged cells have Kumagai and Oba's correction, and vertical levels that of Gake et al., both in our own code, with the film's dielectric constants from perturbation theory in r²SCAN, at Γ in one to three of its cells.", "known_error": "In our tests, mostly on vacancies, H and main-group guests in oxides and nitrides, a site's thermodynamic level in HSE06 moved by 0.05 eV in VASP at the same structures (root mean square), by 0.2 in a cell four times as large, and by 0.2 with 60% more starts, which moved a mean of six sites by 0.1. Most hardly moved, and a few by 1 eV or more. Those starts moved HSE06's vertical levels by 0.4 eV, and formation energies in both HSE06 and r²SCAN by 0.2, apart from two sites in Si₃N₄. Where we compared them, HSE06's gaps of such cells lay from about 1.5 eV under measured ones (SiO₂ and AlN) to about 1 over (Nb₂O₅), so whether a level near an edge is in a real film's gap isn't settled.", "check_against_measurements": "In HSE06, eleven vertical levels in amorphous oxides were 0.9 eV from measured absorption, photoemission and detrapping energies (root mean square), which misses our bar of 0.6, though an absorption also has the attraction that these leave out. The error in a change was 1.2 eV, against 2.1 for predicting none. HSE06's thermodynamic levels in two silicate glasses failed against redox potentials in melts: under 80% of pairs were in order, and changes were worse than predicting none. A melt compensates each charge and these cells don't, and the errors follow the defect's charge, by about 1 eV for each unit.", "warnings": ["Where a relaxed state has an unpaired hole on the film's anions, its spin was only tried parallel to the 4f shell's."], "definitions": "A level is the Fermi level at which two relaxed charges are equal in energy, whatever barrier lies between them. A vertical level keeps the atoms of its first charge, and has no attraction between electron and hole. Each method's edges are its own highest filled and lowest empty levels of the same cell with nothing added. They can be tail states, and they and the film's own traps can lie on the miscoordinated atoms that a fast quench leaves. U is the level at which a charge gains an electron less that at which it loses one. It is given only at sites where every carrier is on or beside the defect, and the spin on the Eu changes in both steps with no bond between anions made or broken, so its mean needn't be the difference of the mean levels. A carrier counts as spread if under about half of it lies in a sphere of 15 atoms' volume. So small a cell can't hold a shallow, hydrogen-like state. A state with no unpaired electron is spin-restricted. Each method has its own state of each charge, which is the lowest that it found, except that one with a spread carrier has to be 0.7 eV lower to count, and one with a carrier trapped elsewhere 0.5 eV. Charges that weren't tried can be lower, as the film itself can trap further carriers. A bond is any contact within 0.45 Å of the covalent radii's sum that no third atom bridges at over 80°. Formation energies have the Fermi level at the method's own valence edge, and exchange atoms with distorted bcc Eu and bcc Ta. They leave out what the glass itself gained, where undoing the defect shows a gain. If the Eu held all the change, its formal valence would be the charge plus 5. An atom's spin or share is that in its Voronoi cell.", "charges_tried": ["0", "−1", "−2", "−3"], "site": "4 of 6", "place_angstrom": [6.43, 11.18, 10.41], "bonds_of_the_Ta_that_was_there_in_r2scan": "O at 1.86, O at 1.86, O at 1.91, O at 1.99, O at 2.09 Å", "the_host_cells_atoms_by_number_of_bonds_in_r2scan": {"O": {"2": 60, "3": 15}, "Ta": {"4": 1, "5": 14, "6": 14, "7": 1}}, "structure_before_relaxing_made_from_the_r2scan_host": {"lattice_angstrom": [[11.385, -0.149, 0.019], [-0.15, 11.592, -0.033], [0.018, -0.032, 11.585]], "positions_angstrom": {"O1": [10.08, 2.67, 7.03], "O2": [6.6, 0.81, 3.03], "O3": [1.36, 6.99, 7.25], "O4": [3.78, 0.42, 7.86], "O5": [0.48, 7.33, 9.8], "O6": [8.26, 4.22, 11.68], "O7": [0.49, 2.14, 9.58], "O8": [6.89, 9.37, 9.47], "O9": [7.6, 3.61, 7.08], "O10": [2.51, 10.36, 0.51], "O11": [4.69, 9.65, 7.81], "O12": [7.02, 8.35, 1.96], "O13": [11.04, 9.82, 5.12], "O14": [7.84, -1.3, 3.63], "O15": [6.18, 9.3, 5.57], "O16": [6.3, 3.47, 1.63], "O17": [4.39, 12.11, 4.33], "O18": [3.3, 6.65, 11.03], "O19": [7.62, 5.57, 5.23], "O20": [2.9, 8.93, 9.8], "O21": [3.16, 3.26, 3.51], "O22": [10.96, 4.2, 2.57], "O23": [5.86, 11.61, 6.14], "O24": [5.0, 9.76, 3.15], "O25": [5.49, 5.91, 6.39], "O26": [0.71, 3.21, 4.6], "O27": [2.99, 5.38, 8.45], "O28": [10.39, 6.23, 0.28], "O29": [1.05, 8.03, 0.74], "O30": [7.23, 1.32, 10.94], "O31": [9.91, 0.61, 10.91], "O32": [1.83, 5.92, 3.08], "O33": [3.13, 7.97, 2.15], "O34": [2.7, 1.44, 5.53], "O35": [10.83, 11.57, 8.2], "O36": [8.93, 3.02, 9.53], "O37": [5.44, 6.15, 1.56], "O38": [9.92, 4.56, 5.12], "O39": [10.57, 9.06, 7.38], "O40": [4.81, 8.71, 12.05], "O41": [4.74, -0.13, -0.85], "O42": [8.76, 2.34, 4.22], "O43": [1.4, 4.73, 10.34], "O44": [5.26, 4.44, 10.68], "O45": [5.44, 7.28, 4.06], "O46": [7.19, 8.03, 7.38], "O47": [10.53, 6.99, 5.65], "O48": [8.61, 5.39, 2.57], "O49": [8.7, 2.24, 1.59], "O50": [7.46, 10.57, 0.38], "O51": [10.63, 3.26, 0.09], "O52": [1.69, 3.47, 1.33], "O53": [5.51, 6.9, 9.08], "O54": [4.97, 2.94, 6.67], "O55": [10.93, 4.89, 8.23], "O56": [8.29, 5.77, 8.56], "O57": [1.56, 8.15, 4.63], "O58": [6.59, 11.63, 8.61], "O59": [1.82, 9.71, 7.11], "O60": [1.99, 11.42, 9.68], "O61": [3.05, 2.33, 10.8], "O62": [9.18, 7.98, 10.01], "O63": [1.12, 0.97, 0.16], "O64": [9.67, 8.7, 1.1], "O65": [7.14, 6.5, 11.04], "O66": [0.72, 9.73, 2.76], "O67": [3.63, 1.03, 1.75], "O68": [6.24, 3.42, 4.28], "O69": [1.26, 0.86, 3.19], "O70": [10.63, 0.6, 5.22], "O71": [8.32, 10.63, 6.8], "O72": [10.82, 6.96, 3.08], "O73": [11.19, 9.85, 10.6], "O74": [8.25, 7.74, 4.51], "O75": [9.77, 11.05, 2.4], "Ta76": [10.14, 10.75, 6.67], "Ta77": [4.39, 1.2, 6.33], "Ta78": [9.17, 4.08, 8.09], "Ta79": [6.02, 10.81, 4.24], "Ta80": [3.07, 0.58, 0.01], "Ta81": [1.41, 4.15, 3.03], "Ta82": [7.3, 2.46, 2.95], "Ta83": [11.18, 10.98, 3.55], "Ta84": [1.27, 3.03, 11.06], "Ta85": [6.26, 4.25, 5.96], "Ta86": [4.24, 5.78, 9.75], "Ta87": [8.92, 2.14, 11.29], "Ta88": [6.42, 4.98, 0.48], "Ta89": [9.8, 4.78, 1.17], "Ta90": [3.02, 1.44, 3.56], "Ta91": [1.08, 5.91, 8.8], "Ta92": [5.16, 7.96, 2.25], "Ta93": [10.33, 2.7, 5.2], "Ta94": [8.29, 9.75, 1.81], "Ta95": [1.19, 7.81, 2.8], "Ta96": [0.49, 8.29, 6.22], "Ta97": [10.72, 8.1, 11.14], "Ta98": [2.96, 10.22, 8.42], "Ta99": [6.54, 9.98, 7.49], "Ta100": [7.51, 7.32, 9.38], "Ta101": [2.94, 8.55, 11.71], "Ta102": [0.22, 0.26, 10.04], "Ta103": [6.63, 7.31, 5.51], "Ta104": [9.4, 6.22, 4.26], "Eu105": [6.43, 11.18, 10.41]}}, "gap_in_hse06_ev": 5.05, "gap_in_r2scan_ev": 3.94, "levels": [{"charges": "0/−1", "above_valence_edge_in_hse06_ev": 1.87, "below_conduction_edge_in_hse06_ev": 3.18, "above_valence_edge_in_r2scan_ev": 1.08, "notes_on_hse06": ["Here the spin changes on the atoms beside the Eu, and hardly on the Eu itself."]}, {"charges": "−1/−2", "above_valence_edge_in_hse06_ev": 1.44, "below_conduction_edge_in_hse06_ev": 3.61, "above_valence_edge_in_r2scan_ev": 0.69, "notes_on_hse06": ["Here the spin changes on the atoms beside the Eu, and hardly on the Eu itself."]}, {"charges": "−2/−3", "above_valence_edge_in_hse06_ev": 4.28, "below_conduction_edge_in_hse06_ev": 0.78, "above_valence_edge_in_r2scan_ev": 3.08}, {"charges": "0/−2", "above_valence_edge_in_hse06_ev": 1.66, "below_conduction_edge_in_hse06_ev": 3.39, "above_valence_edge_in_r2scan_ev": 0.89}], "vertical_levels": [{"from_charge": "0", "to_charge": "−1", "above_valence_edge_in_hse06_ev": 4.53, "below_conduction_edge_in_hse06_ev": 0.52}, {"from_charge": "−1", "to_charge": "−2", "above_valence_edge_in_hse06_ev": 3.14, "below_conduction_edge_in_hse06_ev": 1.91}, {"from_charge": "−2", "to_charge": "−1", "above_valence_edge_in_hse06_ev": 0.09, "below_conduction_edge_in_hse06_ev": 4.96}, {"from_charge": "−2", "to_charge": "−3", "above_valence_edge_in_hse06_ev": 5.12, "below_conduction_edge_in_hse06_ev": -0.06, "notes_on_hse06": ["Here it lies within the conduction band."]}, {"from_charge": "−3", "to_charge": "−2", "above_valence_edge_in_hse06_ev": 3.17, "below_conduction_edge_in_hse06_ev": 1.88}], "states_in_hse06": [{"charge": "0", "unpaired_electrons": 6, "carriers": "on or beside the defect", "lowest_of_the_charges_tried_at_fermi_levels": "below 1.66 eV", "formation_energy_in_r2scan_ev": 3.8, "bonds_of_the_added_Eu": "O at 2.17, O at 2.20, O at 2.31, O at 2.35, O at 2.45, O at 3.07 Å", "new_bonds_between_anions": ["O30–O58 at 1.46 Å"], "atoms_with_most_spin": [{"atom": "Eu105", "spin": 6.03}], "other_minima": [{"uncorrected_energy_over_this_in_hse06_ev": 0.12, "unpaired_electrons": 6}, {"uncorrected_energy_over_this_in_hse06_ev": 0.67, "unpaired_electrons": 6, "carriers": "some trapped elsewhere in the film"}, {"uncorrected_energy_over_this_in_hse06_ev": 0.67, "unpaired_electrons": 8, "carriers": "some trapped elsewhere in the film"}], "unpaired_electrons_tried_in_either_method": [6, 8], "starts": {"HSE06": 4, "r²SCAN": 24}, "largest_force_ev_per_angstrom": 0.031, "relaxed_positions_of_atoms_that_moved_over_0.15_angstrom": {"O4": [3.64, 0.49, 7.75], "O7": [0.33, 2.13, 9.57], "O8": [7.11, 9.25, 9.22], "O9": [7.71, 3.54, 7.0], "O11": [4.87, 9.92, 8.12], "O13": [11.24, 9.92, 5.26], "O14": [7.89, -1.31, 3.84], "O15": [6.06, 9.16, 5.55], "O21": [3.18, 3.32, 3.36], "O25": [5.47, 5.8, 6.27], "O30": [6.76, 1.59, 11.22], "O34": [2.86, 1.72, 5.44], "O40": [4.82, 8.93, 12.02], "O41": [4.35, -0.06, -1.15], "O46": [7.15, 7.86, 7.22], "O50": [7.66, 10.83, 0.8], "O51": [10.48, 3.2, 0.08], "O54": [5.08, 2.91, 6.84], "O58": [7.22, 12.54, 10.02], "O59": [1.94, 9.64, 7.23], "O60": [1.81, 11.43, 9.63], "O61": [2.89, 2.37, 10.76], "O68": [6.16, 3.23, 4.35], "O69": [1.42, 0.85, 3.25], "O71": [8.25, 10.68, 6.97], "O75": [9.88, 11.03, 2.6], "Ta83": [11.34, 11.0, 3.66], "Ta84": [1.09, 3.02, 11.03], "Ta87": [8.7, 2.05, 11.2], "Ta90": [3.16, 1.5, 3.46], "Ta94": [8.41, 9.77, 2.02], "Ta98": [2.99, 10.34, 8.54], "Ta99": [6.58, 9.75, 7.36], "Ta102": [0.07, 0.24, 10.11], "Ta103": [6.59, 7.16, 5.38], "Eu105": [6.15, 10.6, 10.82]}}, {"charge": "−1", "unpaired_electrons": 7, "carriers": "on or beside the defect", "formation_energy_in_r2scan_ev": 4.88, "correction_included_in_hse06_ev": 0.0, "bonds_of_the_added_Eu": "O at 2.18, O at 2.20, O at 2.33, O at 2.34, O at 2.35, O at 2.60 Å", "atoms_with_most_spin": [{"atom": "Eu105", "spin": 6.0}, {"atom": "O58", "spin": 0.87, "from_the_added_atom_angstrom": 2.3, "bonds": "Ta at 2.01, Eu at 2.34 Å"}, {"atom": "O8", "spin": 0.11, "from_the_added_atom_angstrom": 2.3, "bonds": "Ta at 2.03, Ta at 2.04, Eu at 2.35 Å"}], "other_minima": [{"uncorrected_energy_over_this_in_hse06_ev": 0.66, "unpaired_electrons": 7}], "unpaired_electrons_tried_in_either_method": [7], "starts": {"HSE06": 3, "r²SCAN": 11}, "largest_force_ev_per_angstrom": 0.028, "relaxed_positions_of_atoms_that_moved_over_0.15_angstrom": {"O4": [3.66, 0.47, 7.75], "O7": [0.33, 2.14, 9.54], "O8": [7.02, 9.21, 9.31], "O10": [2.35, 10.4, 0.52], "O13": [11.22, 9.87, 5.21], "O14": [7.91, -1.29, 3.8], "O30": [7.01, 1.41, 11.14], "O31": [9.7, 0.64, 10.88], "O34": [2.76, 1.49, 5.38], "O35": [10.58, 11.6, 8.21], "O40": [4.81, 8.95, 12.03], "O41": [4.27, -0.13, -1.23], "O46": [7.16, 7.92, 7.27], "O49": [8.74, 2.43, 1.63], "O50": [7.71, 10.75, 0.77], "O58": [6.87, 11.42, 8.67], "O60": [1.73, 11.42, 9.59], "O61": [2.89, 2.34, 10.73], "O62": [9.18, 7.83, 10.04], "O63": [0.94, 0.98, 0.09], "O67": [3.68, 1.01, 1.58], "O71": [8.3, 10.51, 6.64], "O73": [11.02, 9.84, 10.61], "O75": [9.9, 11.0, 2.56], "Ta80": [2.92, 0.6, -0.16], "Ta83": [11.36, 10.99, 3.63], "Ta84": [1.08, 3.02, 11.02], "Ta87": [8.64, 2.13, 11.29], "Ta90": [3.17, 1.44, 3.38], "Ta94": [8.42, 9.71, 2.02], "Ta102": [-0.02, 0.26, 10.05], "Eu105": [6.17, 10.8, 10.81]}}, {"charge": "−2", "unpaired_electrons": 6, "carriers": "on or beside the defect", "lowest_of_the_charges_tried_at_fermi_levels": "above 1.66 eV and below 4.28 eV", "formation_energy_in_r2scan_ev": 5.57, "correction_included_in_hse06_ev": 0.14, "bonds_of_the_added_Eu": "O at 2.18, O at 2.21, O at 2.22, O at 2.31, O at 2.33, O at 2.88 Å", "atoms_with_most_spin": [{"atom": "Eu105", "spin": 6.0}], "unpaired_electrons_tried_in_either_method": [6], "starts": {"HSE06": 2, "r²SCAN": 11}, "largest_force_ev_per_angstrom": 0.038, "relaxed_positions_of_atoms_that_moved_over_0.15_angstrom": {"O4": [3.65, 0.49, 7.73], "O7": [0.32, 2.15, 9.55], "O8": [6.9, 9.09, 9.38], "O10": [2.35, 10.38, 0.51], "O13": [11.2, 9.85, 5.18], "O25": [5.44, 5.91, 6.23], "O30": [7.02, 1.52, 11.13], "O31": [9.69, 0.64, 10.87], "O34": [2.73, 1.45, 5.35], "O35": [10.59, 11.6, 8.2], "O40": [4.78, 8.89, 12.04], "O41": [4.26, -0.16, -1.25], "O44": [5.13, 4.37, 10.74], "O46": [7.21, 7.91, 7.29], "O49": [8.76, 2.44, 1.63], "O50": [7.69, 10.75, 0.74], "O53": [5.52, 6.65, 8.91], "O58": [6.75, 11.45, 8.6], "O60": [1.72, 11.42, 9.58], "O61": [2.88, 2.33, 10.73], "O62": [9.14, 7.8, 10.07], "O63": [0.93, 0.97, 0.09], "O65": [6.99, 6.44, 10.96], "O67": [3.65, 1.01, 1.56], "O71": [8.32, 10.51, 6.64], "O73": [11.0, 9.83, 10.59], "O75": [9.88, 11.0, 2.54], "Ta80": [2.91, 0.57, -0.18], "Ta83": [11.33, 10.99, 3.61], "Ta84": [1.09, 3.01, 11.03], "Ta87": [8.68, 2.17, 11.28], "Ta90": [3.13, 1.43, 3.36], "Ta94": [8.38, 9.71, 1.99], "Ta102": [-0.02, 0.25, 10.05], "Eu105": [6.26, 10.94, 10.65]}}, {"charge": "−3", "unpaired_electrons": 7, "carriers": "on or beside the defect", "lowest_of_the_charges_tried_at_fermi_levels": "above 4.28 eV", "formation_energy_in_r2scan_ev": 8.66, "correction_included_in_hse06_ev": 0.45, "bonds_of_the_added_Eu": "O at 2.32, O at 2.34, O at 2.38, O at 2.45, O at 2.46, O at 2.83 Å", "atoms_with_most_spin": [{"atom": "Eu105", "spin": 6.89}], "unpaired_electrons_tried_in_either_method": [7], "starts": {"HSE06": 1, "r²SCAN": 9}, "largest_force_ev_per_angstrom": 0.018, "relaxed_positions_of_atoms_that_moved_over_0.15_angstrom": {"O4": [3.59, 0.5, 7.68], "O7": [0.28, 2.15, 9.56], "O8": [6.94, 9.07, 9.32], "O10": [2.34, 10.37, 0.5], "O13": [11.24, 9.85, 5.21], "O14": [7.9, -1.27, 3.81], "O21": [3.23, 3.26, 3.36], "O25": [5.42, 5.91, 6.2], "O30": [6.98, 1.67, 11.15], "O31": [9.63, 0.65, 10.86], "O34": [2.71, 1.47, 5.3], "O35": [10.53, 11.61, 8.21], "O40": [4.74, 8.86, 12.03], "O41": [4.15, -0.17, -1.36], "O44": [5.1, 4.35, 10.74], "O46": [7.22, 7.86, 7.26], "O48": [8.66, 5.35, 2.73], "O49": [8.77, 2.48, 1.65], "O50": [7.78, 10.87, 0.9], "O53": [5.5, 6.62, 8.87], "O58": [6.78, 11.49, 8.54], "O60": [1.65, 11.42, 9.56], "O61": [2.84, 2.33, 10.71], "O62": [9.12, 7.76, 10.1], "O63": [0.89, 0.97, 0.09], "O65": [6.93, 6.42, 10.92], "O66": [0.89, 9.71, 2.87], "O67": [3.65, 1.0, 1.5], "O71": [8.33, 10.47, 6.61], "O73": [10.95, 9.82, 10.6], "O75": [9.93, 10.97, 2.61], "Ta77": [4.32, 1.24, 6.2], "Ta80": [2.87, 0.55, -0.24], "Ta83": [11.38, 11.0, 3.65], "Ta84": [1.06, 3.0, 11.03], "Ta87": [8.65, 2.2, 11.29], "Ta90": [3.15, 1.43, 3.29], "Ta94": [8.4, 9.72, 2.05], "Ta98": [3.0, 10.33, 8.52], "Ta100": [7.45, 7.21, 9.27], "Ta102": [-0.08, 0.25, 10.06], "Eu105": [6.24, 10.91, 10.78]}}]}